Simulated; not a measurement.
{"formula": "Fe4CoGa", "space_group": "P4/mmm", "property": "magnetic ground state among collinear orders", "method": {"name": "r²SCAN", "program": "dft", "known_error": "On metals of V to Ni other than oxides and halides in our tests, it told rightly whether a magnet has a net moment or is an antiferromagnet in 82 of 96, made strong magnets' net moments 14% too large on average, and gave moments to 13 of 22 that have no magnetic order. Its competing phases and elements may have used one too. Put on one zero, their energies agreed within 0.13 meV per atom in nine of ten, but about one magnetic run in fifty ended in another state."}, "notes": ["The moments are spins alone, and a site's is that within a sphere whose radius is about 0.4 of its atom's shortest bond.", "A label such as Fe1 counts that element's sites, in the structure's order.", "Moments that are too large can reverse the polarisation's sign, as they do in iron.", "r²SCAN puts the magnetic metals Cr, Fe and Co too low in energy beside many of their compounds, so one that has been made can seem unstable, most of all where that element is among its competing phases.", "In our tests r²SCAN made most magnetic metals' net moments too large, a few by over half. A weak moment can be several times too large, and even a large one may not be real."], "caution": "Some of these results are doubtful; see the notes after them.", "values": {"magnetic_order": "ferromagnetic", "kind_of_order_is_decided_in_this_method": true, "net_moment_μB_per_formula_unit": 12.24, "magnetisation_T": 1.99, "site_moments_μB": {"Fe1": 2.59, "Fe2": 2.92, "Co": 1.96, "Ga": -0.1}, "spin_polarisation_at_fermi_level_percent": -43, "list_of_orders": [{"order": "parallel spins", "energy_meV_per_magnetic_atom": 0}, {"order": "spins opposed in none of the Fe1–Fe2 pairs at 2.49 Å, none of the Co–Fe2 pairs at 2.49 Å, none of the Fe2–Fe2 pairs at 2.70 Å and all of the Fe1–Fe1 pairs at 2.77 Å", "energy_meV_per_magnetic_atom": 19.7}, {"order": "spins opposed in 1/4 of the Fe1–Fe2 pairs at 2.49 Å, 1/4 of the Co–Fe2 pairs at 2.49 Å, none of the Fe2–Fe2 pairs at 2.70 Å and none of the Fe1–Fe1 pairs at 2.77 Å", "energy_meV_per_magnetic_atom": 178}, {"order": "spins opposed in all of the Fe1–Fe2 pairs at 2.49 Å, none of the Co–Fe2 pairs at 2.49 Å, none of the Fe2–Fe2 pairs at 2.70 Å and none of the Fe1–Fe1 pairs at 2.77 Å", "energy_meV_per_magnetic_atom": 344}]}, "structure": {"cell": {"a": 2.957, "c": 8.177}, "sites": [["Fe", "2g", 0, 0, 0.3301], ["Fe", "2h", 0.5, 0.5, 0.1653], ["Co", "1a", 0, 0, 0], ["Ga", "1d", 0.5, 0.5, 0.5]], "relaxed_in": "r²SCAN", "starting_structure": "a calculated one from the Alexandria database"}, "ground_state": {"method": "r²SCAN", "program": "dft", "energy_above_hull_meV_per_atom": 80}, "notes_on_the_results": {"notes": ["By their coarse meshes of k-points, the list's energies can be several meV off.", "The polarisation is averaged over about 0.1 eV, and is negative since it favours the minority spin.", "This is the lowest state found from 28 collinear starts. The list's distances and energies, per Fe or Co atom, are from rougher runs with fewer k-points, on the structure relaxed from parallel spins. With the two compared states relaxed and with the full k-points, the best other state lies 7.5 meV per Fe or Co atom higher. The list leaves out further states, from +183 up.", "The best other state, which lay at +19.7 meV per Fe or Co atom in the rougher runs, has relaxed into a structure that differs from the ground state's by a strain of up to 3.5% and shifts of up to 0.04 Å. A start with parallel spins that is relaxed from there reaches no clearly lower form."]}}